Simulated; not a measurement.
{"formula": "Cu2Zn(PO4)(OH)3·2H2O", "space_group": "P2_1/c", "property": "magnetic ground state among collinear orders", "method": {"name": "r²SCAN+U (U = 3 eV on Cu)", "program": "dft", "known_error": "It can choose the wrong order, or give one to a crystal that really has none, and on three antiferromagnets of divalent Cu in our tests, r²SCAN with a U made the strongest coupling 1.3 to 1.9 times the measured one. Its competing phases and elements may have used any of our builds. Put on one zero, their energies agreed within 0.13 meV per atom in nine of ten, but about one magnetic run in fifty ended in another state."}, "notes": ["The moments are spins alone, and a site's is that within a sphere whose radius is about 0.4 of its atom's shortest bond.", "A label such as Cu1 counts that element's sites, in the structure's order.", "In our tests on ten oxides and oxychlorides of divalent Cu, the gap in r²SCAN with a U missed measured ones by 0.4 eV on average, and was from 1.0 too narrow to 0.4 too wide."], "caution": "Some of these results are doubtful; see the notes after them.", "structure": {"cell": {"a": 7.483, "b": 10.168, "c": 9.758, "beta": 102.62}, "sites": [["Cu", "4e", 0.0066, 0.0694, 0.3656], ["Cu", "4e", 0.0416, 0.2492, 0.6388], ["Zn", "4e", 0.4314, 0.0744, 0.2878], ["H", "4e", 0.1346, 0.0165, 0.153], ["H", "4e", 0.1585, 0.6811, 0.6199], ["H", "4e", 0.1859, 0.1418, 0.8944], ["H", "4e", 0.2308, 0.6118, 0.9839], ["H", "4e", 0.2458, 0.688, 0.2874], ["H", "4e", 0.2722, 0.6181, 0.5189], ["H", "4e", 0.3016, 0.0953, 0.788], ["P", "4e", 0.4368, 0.2038, 0.5829], ["O", "4e", 0.0991, 0.5934, 0.9651], ["O", "4e", 0.1236, 0.7157, 0.237], ["O", "4e", 0.153, 0.6162, 0.542], ["O", "4e", 0.1643, 0.0838, 0.2275], ["O", "4e", 0.1774, 0.095, 0.8061], ["O", "4e", 0.2278, 0.2184, 0.526], ["O", "4e", 0.4701, 0.6588, 0.0348], ["O", "4e", 0.4756, 0.1032, 0.7044], ["O", "4e", 0.4794, 0.6622, 0.3627]], "relaxed_in": "r²SCAN+U (U = 3 eV on Cu)", "starting_structure": "a calculated one from the Materials Project"}, "values": {"magnetic_order": "antiferromagnetic", "kind_of_order_is_decided_in_this_method": true, "net_moment_μB_per_formula_unit": 0.0, "site_moments_μB": {"Cu1": [0.73, -0.73], "Cu2": [0.75, -0.75], "O2": [0.06, -0.06], "O4": [0.05, -0.05], "O6": [0.04, -0.04]}, "list_of_orders": [{"order": "spins opposed in none of the Cu1–Cu2 pairs at 2.94 Å, all of the Cu1–Cu1 pairs at 2.98 Å, all of the Cu1–Cu2 pairs at 3.19 Å and all at 7.31 Å", "energy_meV_per_magnetic_atom": -2.0}, {"order": "the ground state's order (spins opposed in none of the Cu1–Cu2 pairs at 2.94 Å, all of the Cu1–Cu1 pairs at 2.98 Å, all of the Cu1–Cu2 pairs at 3.19 Å and none at 7.31 Å)", "energy_meV_per_magnetic_atom": -2.0}, {"order": "spins opposed in none of the Cu1–Cu2 pairs at 2.94 Å, none of the Cu1–Cu1 pairs at 2.98 Å, all of the Cu1–Cu2 pairs at 3.19 Å and none at 7.31 Å", "energy_meV_per_magnetic_atom": -1.4}, {"order": "parallel spins", "energy_meV_per_magnetic_atom": 0}, {"order": "spins opposed in all of the Cu1–Cu2 pairs at 2.94 Å, none of the Cu1–Cu1 pairs at 2.98 Å, all of the Cu1–Cu2 pairs at 3.19 Å and all at 7.31 Å", "energy_meV_per_magnetic_atom": 0.4}]}, "ground_state": {"method": "r²SCAN+U", "program": "dft", "energy_above_hull_meV_per_atom": 0}, "notes_on_the_results": {"notes": ["By their coarse meshes of k-points, the list's energies can be several meV off.", "Spins are parallel out to 2.94 Å, and opposed in all of the Cu1–Cu1 pairs at 3.00 Å and in all of the Cu1–Cu2 pairs at 3.20 Å. The spins form (001) layers 2.2 to 2.6 Å apart, two up and two down.", "This is the lowest state found from 53 collinear starts. The list's distances and energies, per Cu, are from rougher runs with fewer k-points, on the structure relaxed from parallel spins. With the two compared states relaxed and with the full k-points, this state lies 2.3 meV per Cu below parallel spins. The list leaves out further states, from −1.3 up.", "The electrons with a U may settle in several states, and this is the lowest that a search found in this cell."]}}